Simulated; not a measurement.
{"formula": "PdAuO2", "space_group": "C2/m", "property": "orbital make-up of the electronic states", "method": {"name": "r²SCAN, with Löwdin's projections of the states", "program": "our DFT code", "known_error": "In our tests on 61 crystals, our DFT code and VASP agreed within 0.05 eV on a centre and 1 point on a share nine times in ten, but another choice of orbitals often changes a share by 10 to 60% of itself, and typically moves a centre by 0.1 eV, or by 0.3 for an early metal's d and 0.7 for a metal's p."}, "notes": ["Our DFT code projects the states on free atoms' orbitals, made orthogonal by Löwdin's method, and our own script averages over energy, so counts and shares are approximate.", "A shell's centre is the mean energy of the middle 80% of its filled states, over all its element's atoms, and its marks are the means around their 10% and 90% points. Its count includes its share of the bonds, so a formally empty shell has one too.", "What a shell has below the lowest energy that is counted, as in the 2s bands of N, O and F, is left out, so its count can be short.", "Energies are from the Fermi level, and states are counted down to −12 eV. A shell may have gaps between its marks, so its centre is a mean and needn't be a level. Weight in a distant band can pull a mark far out, and the centre too.", "Densities of states are of both spins, and are converged to about 5%, except beside narrow peaks and in dips. Those at the Fermi level are averaged over about 0.1 eV, so beside a steep edge they take in its tail.", "The rest of the states lies in shells that aren't named, such as most elements' outer s, or in no orbital, as between the atoms. Most metals' empty p shells aren't projected on, so their neighbours' counts and shares take in part of that weight.", "These states are calculated without spin–orbit coupling, which would split Au 5d."], "caution": "The crystal's structure or ground state is in some doubt; see the notes after the results.", "values": {"filled_shells": {"Pd 4d": {"electrons_per_atom": 8.3, "centre_eV": -3.48, "lower_mark_eV": -7.3, "upper_mark_eV": -1.2}, "Au 5d": {"electrons_per_atom": 9.4, "centre_eV": -3.45, "lower_mark_eV": -5.9, "upper_mark_eV": -1.6}, "O 2p": {"electrons_per_atom": 4.9, "centre_eV": -5.11, "lower_mark_eV": -7.6, "upper_mark_eV": -1.5}}, "states_at_the_fermi_level_per_eV_per_atom": 0.098, "mean_states_per_eV_per_atom_in_ranges_from_the_fermi_level": {"−1.5 to 0 eV": 0.53, "−0.3 to 0 eV": 0.26, "0 to 0.3 eV": 0.17, "0 to 1.5 eV": 0.35}, "shares_at_the_fermi_level_percent": {"Pd 4d": 34, "O 2p": 29, "Au 5d": 22, "the rest": 14}, "states_at_the_fermi_level_per_eV_per_atom_of_its_element": {"Pd 4d": 0.14, "Au 5d": 0.086, "O 2p": 0.058}}, "structure": {"cell": {"a": 12.44, "b": 3.043, "c": 6.188, "beta": 108.71}, "sites": [["Pd", "2a", 0, 0, 0], ["Pd", "2d", 0, 0.5, 0.5], ["Au", "4i", 0.2331, 0, 0.7858], ["O", "4i", 0.0601, 0, 0.7252], ["O", "4i", 0.4003, 0, 0.8366]], "relaxed_in": "r²SCAN", "starting_structure": "a calculated one from the Materials Project"}, "ground_state": {"method": "r²SCAN", "program": "our DFT code", "energy_above_hull_meV_per_atom": 41, "magnetic_order": "none"}, "notes_on_the_results": {"notes": ["Within 1.5 eV of the Fermi level the density of states, per eV and atom and averaged over about 0.1 eV, is highest (1.12) at the lower end of that range. Within 1.5 eV of the Fermi level it is lowest (0.094) at +0.05 eV.", "The remaining notes are on the crystal's structure and ground state.", "Learned potentials relaxed some other structures of this formula and put them higher, and DFT didn't calculate them, so one may still be lower.", "The ground state's bands, in r²SCAN, touch or overlap only slightly, and that functional can close a real gap.", "Spin–orbit coupling takes the ground state's density of states at the Fermi level from 0.10 to 0.13 per eV per atom."]}, "run_times": {"this_property": ["Our DFT code, r²SCAN single point with density of states (8 atoms, 864 k-points, 5,324-point k-mesh for the density of states): 52 s on 16 vCPUs (AMD EPYC)."]}}